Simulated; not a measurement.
{"series": "O in place of N, in a stack of amorphous Al₂O₃ between TiN(001) electrodes with 5.2 more O per nm², by its depth", "what_changes": "its depth", "about": "These values are gathered from the members' own records, and the series may have further members that aren't given here. A pair of members is compared in the methods that have both. The methods disagree on it if two put it in opposite orders, each by more than any stated margin, and it's otherwise too close to tell if one is within that margin. Signs are counted likewise. A percentage is null where the mean size is within the margin. Agreement between methods doesn't show that they're right.", "quantities": [{"quantity": "the formation energy at the electrode's Fermi level, with atoms from their elements, in eV", "methods_and_checks": ["Plane-wave PAW DFT, with waves that fade out about a cutoff of 510 eV and end at 561, a shifted 2×2×1 k-mesh and 0.2 eV of Gaussian smearing, extrapolated to none. The meta-GGA r²SCAN relaxed all the atoms, and so did the screened hybrid HSE06 for a defect that was put over 3.5 Å into the oxide. The other values, with the meta-GGA LAK's and the GGA PBEsol's, are single points on r²SCAN's structures. Each functional's last run had a search for lower electronic states, and a free spin unless a note says otherwise. A hybrid gives the oxide the widest gap of these, and is the least suited to the metal. Against 10 measured barriers for electrons, in stacks with stoichiometric interfaces, HSE06 was 1.34 eV off on average (42% of their size), mostly too low. That failed our check, as it did no better between like cases than predicting no change. Against 8 measured barriers for electrons, in stacks with oxidised interfaces, HSE06 was 0.80 eV off on average (25% of their size), mostly too low. That failed our check, as it did no better between like cases than predicting no change. A defect's shift of the barrier had the measured sign in 9 of 9 cases in HSE06, as a median over sites, though 7 of those medians were under 0.1 eV. No formation energy or size of a shift was checked. The members also differ in their sites' own bonding. The cell is neutral, so any charge on the defect comes from the electrodes, whose Fermi level sets it. Every value is for this cell's 8.6 × 10¹³ defects per cm², with no correction to a lone defect. Inside the oxide that density favours smaller charges, lowers a positive defect's levels and raises a negative one's. No value has vibrations or temperature. "], "members": [{"member": "4.3 Å inside the electrode from interface 1, where N63 had six Ti", "HSE06": -1.5, "LAK": -1.63, "r²SCAN": -1.61, "PBEsol": -1.5}, {"member": "in the electrode's outer plane at interface 1, where N121 had five Ti", "HSE06": -2.36, "LAK": -2.46, "r²SCAN": -2.44, "PBEsol": -2.37}], "agreement": {"margin": 0.05, "all methods": {"on_each_member's_sign": {"agree": 2, "disagree": 0}, "on_each_pair's_order": {"agree": 1, "disagree": 0}}, "LAK against HSE06": {"on_each_member's_sign": {"agree": 2, "disagree": 0}, "on_each_pair's_order": {"agree": 1, "disagree": 0}, "mean_difference": -0.115, "mean_absolute_difference_as_percent_of_the_mean_size": 6.0, "mean_absolute_difference_in_changes_between_members_as_percent_of_their_mean_size": 3.5}, "r²SCAN against HSE06": {"on_each_member's_sign": {"agree": 2, "disagree": 0}, "on_each_pair's_order": {"agree": 1, "disagree": 0}, "mean_difference": -0.095, "mean_absolute_difference_as_percent_of_the_mean_size": 4.9, "mean_absolute_difference_in_changes_between_members_as_percent_of_their_mean_size": 3.5}, "PBEsol against HSE06": {"on_each_member's_sign": {"agree": 2, "disagree": 0}, "on_each_pair's_order": {"agree": 1, "disagree": 0}, "mean_difference": -0.005, "mean_absolute_difference_as_percent_of_the_mean_size": 0.3, "mean_absolute_difference_in_changes_between_members_as_percent_of_their_mean_size": 1.2}}}, {"quantity": "the shift of the electron barrier at the nearer interface, in eV", "methods_and_checks": ["Plane-wave PAW DFT, with waves that fade out about a cutoff of 510 eV and end at 561, a shifted 2×2×1 k-mesh and 0.2 eV of Gaussian smearing, extrapolated to none. The meta-GGA r²SCAN relaxed all the atoms, and so did the screened hybrid HSE06 for a defect that was put over 3.5 Å into the oxide. The other values, with the meta-GGA LAK's and the GGA PBEsol's, are single points on r²SCAN's structures. Each functional's last run had a search for lower electronic states, and a free spin unless a note says otherwise. A hybrid gives the oxide the widest gap of these, and is the least suited to the metal. Against 10 measured barriers for electrons, in stacks with stoichiometric interfaces, HSE06 was 1.34 eV off on average (42% of their size), mostly too low. That failed our check, as it did no better between like cases than predicting no change. Against 8 measured barriers for electrons, in stacks with oxidised interfaces, HSE06 was 0.80 eV off on average (25% of their size), mostly too low. That failed our check, as it did no better between like cases than predicting no change. A defect's shift of the barrier had the measured sign in 9 of 9 cases in HSE06, as a median over sites, though 7 of those medians were under 0.1 eV. No formation energy or size of a shift was checked. The members also differ in their sites' own bonding. The cell is neutral, so any charge on the defect comes from the electrodes, whose Fermi level sets it. Every value is for this cell's 8.6 × 10¹³ defects per cm², with no correction to a lone defect. Inside the oxide that density favours smaller charges, lowers a positive defect's levels and raises a negative one's. No value has vibrations or temperature. "], "members": [{"member": "4.3 Å inside the electrode from interface 1, where N63 had six Ti", "HSE06": -0.05, "LAK": -0.05, "r²SCAN": -0.05, "PBEsol": -0.05}, {"member": "in the electrode's outer plane at interface 1, where N121 had five Ti", "HSE06": -0.07, "LAK": -0.07, "r²SCAN": -0.07, "PBEsol": -0.06}], "agreement": {"margin": 0.02, "all methods": {"on_each_member's_sign": {"agree": 2, "disagree": 0}, "on_each_pair's_order": {"agree": 0, "disagree": 0, "too_close_to_tell": 1}}, "LAK against HSE06": {"on_each_member's_sign": {"agree": 2, "disagree": 0}, "on_each_pair's_order": {"agree": 0, "disagree": 0, "too_close_to_tell": 1}, "mean_difference": 0.0, "mean_absolute_difference_as_percent_of_the_mean_size": 0.0, "mean_absolute_difference_in_changes_between_members_as_percent_of_their_mean_size": 0.0}, "r²SCAN against HSE06": {"on_each_member's_sign": {"agree": 2, "disagree": 0}, "on_each_pair's_order": {"agree": 0, "disagree": 0, "too_close_to_tell": 1}, "mean_difference": 0.0, "mean_absolute_difference_as_percent_of_the_mean_size": 0.0, "mean_absolute_difference_in_changes_between_members_as_percent_of_their_mean_size": 0.0}, "PBEsol against HSE06": {"on_each_member's_sign": {"agree": 2, "disagree": 0}, "on_each_pair's_order": {"agree": 0, "disagree": 0, "too_close_to_tell": 1}, "mean_difference": 0.005, "mean_absolute_difference_as_percent_of_the_mean_size": 8.3, "mean_absolute_difference_in_changes_between_members_as_percent_of_their_mean_size": 50.0}}}]}